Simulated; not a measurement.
{"formula": "Mg2PN3", "space_group": "Cmc2_1", "property": "vacancy", "of": {"defect": "P vacancy", "charge": 0}, "method": {"name": "r²SCAN supercell, relaxed in a fixed cell", "program": "dft", "known_error": "In 25 pure metals the vacancy's energy was 0.3 eV from the measured one on average and up to 1.1 eV off, and five vacancies other than O's in compounds with a gap were 0.2 to 1.1 eV too low; no alloy or metallic compound was checked, and of magnetic compounds only two oxides, whose O vacancies were 0.3 and 0.9 eV too high."}, "notes": ["It is in a supercell of 96 atoms that repeats every 11.0 Å.", "In the compound the chemical potential of P is at most its element's, and wherever it is lower, the vacancy costs less by as much.", "Only the neutral defect was calculated, though in a crystal with a gap a charged one may cost less.", "The remaining notes are on the crystal's structure and ground state.", "The gap in r²SCAN is typically 20 to 30% too narrow, by our tests."], "values": {"formation_energy_with_its_atom_put_in_its_element_eV": 9.37, "the_same_with_no_atom_moved_eV": 13.13, "element_as": "black P (space group Cmce; measured enthalpies usually start from red P or else from white P, which lies higher)", "change_of_net_moment_muB": 1.0}, "structure": {"cell": {"a": 9.723, "b": 5.653, "c": 4.708}, "sites": [["Mg", "8b", 0.1633, 0.1662, 0], ["P", "4a", 0, 0.338, 0.478], ["N", "4a", 0, 0.3901, 0.1236], ["N", "8b", 0.1405, 0.1968, 0.5498]], "relaxed_in": "r²SCAN", "starting_structure": "a calculated one from the Materials Project"}, "ground_state": {"method": "r²SCAN", "program": "dft", "energy_above_hull_meV_per_atom": 0, "magnetic_order": "none"}, "notes_on_the_results": {"notes": ["Relaxing moves the nearest atoms: 4 N by 0.15 to 1.31 Å inwards. That counts only the distance from the site, and the whole move is up to 2.07 Å. The distances that shorten by 0.4 Å or more, to under 3.6 Å, are 3 N–N from 2.66 to 1.40 Å, 2 Mg–N from 4.60 to 2.81 Å, 2 Mg–N from 3.94 to 3.20 Å, 1 N–P from 4.31 to 2.71 Å, 2 Mg–N from 3.74 to 3.24 Å and 1 N–N from 4.71 to 2.72 Å.", "The crystal's gap in r²SCAN is 4.30 eV, and the vacancy leaves 2.0 electrons in it, about 0.3 eV above the valence band, and 1.0 electrons in it, about 1.3 eV above the valence band, and 1.0 empty states in it, about 2.8 eV above the valence band.", "A learned potential (PET-OMat) gave DFT its first guess. It also pushed the atoms around this vacancy to look for other minima, and the lowest that it reached in that way led DFT to the form that counts. Such a search can miss a still lower one. Six further starting structures for DFT had a new bond or two between the vacancy's anions. Those gave no clearly lower form. Also relaxed: the same site from a starting structure with bonded anions, 0.09 eV higher (its largest move is N's 1.71 Å, its shortest new contact is N–N at 1.32 Å and its highest filled level lies about 0.4 eV above the valence band); the same site from a starting structure with bonded anions, 1.16 eV higher (its largest move is N's 0.96 Å, its shortest new contact is N–N at 1.25 Å and its highest filled level lies about 0.4 eV above the valence band); the same site from a starting structure with bonded anions, 2.52 eV higher (its largest move is N's 1.07 Å, its shortest new contact is N–N at 1.38 Å and its highest filled level lies about 1.0 eV above the valence band); the same site from the undistorted crystal, 3.25 eV higher."]}, "run_times": {"this_property": ["The learned potential PET-OMat, relaxations of a supercell with a vacancy (95 atoms, 1 defect position): 76 s on 16 vCPUs (Intel Xeon).", "r²SCAN relaxation in a fixed cell, 17 runs (9 k-points): from 37 s (95 atoms, 7 steps) to 2.6 min (95 atoms, spin-polarised, 9 steps) on 16 vCPUs (AMD EPYC), summing to 24 min.", "r²SCAN single point, 19 runs (95 atoms, spin-polarised): from 32 s to 98 s (both of those: 9 k-points) on 16 vCPUs (AMD EPYC), summing to 18 min.", "r²SCAN single point, 2 runs (12 atoms): 8 s (72 k-points) and 10 s (128 k-points) on 4 vCPUs (AMD EPYC).", "Together these used 12 vCPU-hours.", "Its runs, timed or not, include those on the perfect crystal, but not any shared ones behind its element's energy."]}}